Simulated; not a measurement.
{"formula": "C6H2N10O10", "space_group": "P2_1/c", "property": "band gap", "method": {"name": "HSE06, without phonons or spin–orbit coupling, but for the values that name the coupling", "program": "dft", "known_error": ""}, "notes": ["Coordinates of k are in the reciprocal axes of the conventional cell."], "values": {"band_gap_eV": 3.8, "gap_type": "direct", "valence_top_at": "zone-boundary point k = (0.5, 0, 0)", "conduction_bottom_at": "zone-boundary point k = (0.5, 0, 0)", "least_direct_gap_eV": 3.8, "band_gap_with_spin_orbit_eV": 3.8}, "structure": {"cell": {"a": 7.219, "b": 7.395, "c": 13.47, "beta": 118.54}, "sites": [["C", "4e", 0.0294, 0.1531, 0.1024], ["C", "4e", 0.2285, 0.2425, 0.1481], ["C", "4e", 0.4057, 0.212, 0.1241], ["H", "4e", 0.4656, 0.0738, 0.1374], ["O", "4e", 0.0507, 0.154, 0.7236], ["O", "4e", 0.1925, 0.138, 0.4534], ["O", "4e", 0.3084, 0.7198, 0.7022], ["O", "4e", 0.3934, 0.5231, 0.8368], ["O", "4e", 0.457, 0.203, 0.9666], ["N", "4e", 0.0591, 0.5208, 0.4792], ["N", "4e", 0.0755, 0.719, 0.3487], ["N", "4e", 0.2379, 0.1384, 0.7211], ["N", "4e", 0.3449, 0.2358, 0.5024], ["N", "4e", 0.4129, 0.6655, 0.7983]], "relaxed_in": "r²SCAN+rVV10", "starting_structure": "a measured one from the Crystallography Open Database"}, "ground_state": {"method": "r²SCAN+rVV10", "program": "dft", "energy_above_hull_meV_per_atom": 894, "band_gap_eV": 2.44, "magnetic_order": "none"}, "notes_on_the_results": {"notes": ["Spin–orbit coupling doesn't change the gap in r²SCAN on this structure, and so is taken not to change HSE06's."]}, "run_times": {"this_property": ["HSE06 single point with band energies (56 atoms, 18 k-points, bands at 6 k-points): 51 s on 32 vCPUs (Intel Xeon).", "r²SCAN single point, 2 runs (56 atoms): 11 s (18 k-points) and 31 s (60 k-points) on 16 vCPUs (Intel Xeon).", "r²SCAN single point with band energies, 2 runs (56 atoms, 18 k-points): 28 s (bands at 31 k-points) and 33 s (bands at 67 k-points) on 16 vCPUs (Intel Xeon).", "r²SCAN+SOC single point with band energies (56 atoms, 18 k-points, with a search for the band edges over many further k-points): 41 s on 16 vCPUs (Intel Xeon).", "Together these used 66 vCPU-minutes.", "Of these, the runs added for a study of the band edges with spin–orbit coupling (methods run: r²SCAN, r²SCAN+SOC) used 38 vCPU-minutes.", "A calculation may also rest on runs that weren't added for it."]}}